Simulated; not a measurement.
{"formula": "CePt3Be2", "space_group": "P6/mmm", "property": "relaxed structure and formation energy", "method": {"name": "r²SCAN", "program": "our DFT code", "known_error": "On alloys and other crystals with few anions or none in our tests, it missed measured formation enthalpies by 0.05 eV per atom and volumes by 1.5% on average. Its competing phases and elements may have used any of our builds. Put on one zero, their energies agreed within 0.13 meV per atom in nine of ten, but about one magnetic run in fifty ended in another state."}, "notes": ["A learned potential took the relaxation's first steps, and DFT finished it. No distortion of lower symmetry was looked for, except any that an order of spins or orbitals brings, so the crystal may be unstable against one.", "The values with spin–orbit coupling rest on a further run, with no atom moved and the spins started along c. All the others leave it out. In our tests on six compounds, our DFT code and VASP differed by 0.01 eV per atom on average in the coupling's effect on the formation energy.", "The hull is built from a list of measured and predicted phases of these elements, in the same method. Most of those were relaxed by a learned potential and then loosely by DFT, which in a few left the potential's cell as it was.", "In our tests the cohesive energies of 22 transition metals missed by 0.4 eV per atom on average, and a compound carries its elements' errors in proportion.", "The states at the Fermi level are averaged over about 0.1 eV.", "The formation energy is relative to fcc Ce, fcc Pt and hcp Be.", "Our list of phases has no other structure of this formula, so none was compared.", "r²SCAN leaves the 4f electron of trivalent Ce at the Fermi level, which can make an insulator a metal. A partly filled 4f shell has several states in r²SCAN, and a calculation can end in one that is up to 0.1 eV per atom above the lowest.", "r²SCAN can give a metal moments that are too large, or that the real one lacks, and can choose the wrong order.", "The moment on Ce is the spin alone, without the orbital moment, which opposes the spin and is usually larger."], "structure": {"cell": {"a": 5.495, "c": 3.532}, "sites": [["Ce", "1a", 0, 0, 0], ["Pt", "3g", 0.5, 0, 0.5], ["Be", "2c", "1/3", "2/3", 0]], "relaxed_in": "r²SCAN", "before_relaxation": {"source": "a guess, made by putting other elements into another crystal's structure, and relaxing or resizing it with learned potentials", "space_group": "P6/mmm", "cell": {"a": 5.469, "c": 3.524}, "sites": [["Ce", "1a", 0, 0, 0], ["Pt", "3g", 0.5, 0, 0.5], ["Be", "2c", "1/3", "2/3", 0]]}}, "values": {"formation_energy_eV_per_atom": -1.004, "energy_above_hull_meV_per_atom": 0, "cohesive_energy_eV_per_atom": 5.77, "band_gap_eV": 0.0, "states_at_fermi_level_per_eV_per_atom": 0.41, "unenhanced_sommerfeld_coefficient_mJ_per_K2_per_mol_of_atoms": 0.97, "density_g_per_cm3": 13.36, "volume_Å3_per_atom": 15.39, "magnetic_order": "antiferromagnetic", "kind_of_order_is_decided_in_this_method": true, "net_moment_μB_per_formula_unit": 0.0, "formation_energy_with_spin_orbit_eV_per_atom": -0.989, "band_gap_with_spin_orbit_eV": 0.0, "states_at_fermi_level_with_spin_orbit_per_eV_per_atom": 0.44, "dimensions_of_bonding": 3, "is_polar": false, "nearest_neighbours_Å": {"Pt–Be": 2.37, "Ce–Be": 3.17}, "neighbours": {"Ce": "6 Be at 3.17 Å, 12 Pt at 3.27 Å and 2 Ce at 3.53 Å", "Pt": "4 Be at 2.37 Å, 4 Pt at 2.75 Å and 4 Ce at 3.27 Å", "Be": "6 Pt at 2.37 Å, 3 Ce at 3.17 Å and 3 Be at 3.17 Å"}, "lowest_mixture_of_other_formulas": [{"formula": "CePt2Be", "space_group": "Cmcm", "share_of_atoms": 0.667, "formation_energy_eV_per_atom": -1.067, "structure_is_by_analogy": true}, {"formula": "PtBe", "space_group": "Pm-3m", "share_of_atoms": 0.333, "formation_energy_eV_per_atom": -0.765, "structure_is_by_analogy": true}], "energy_above_that_mixture_meV_per_atom": -38}, "notes_on_the_results": {"notes": ["The relaxed crystal is itself among the listed phases, one built by analogy with a form of CePt₃Zn₂."]}, "run_times": {"relaxation_and_ground_state": ["The learned potential PET-MAD, first guess at the structure, which DFT may not use (6 atoms): 14 s on 4 vCPUs (AMD EPYC).", "Our DFT code, r²SCAN single point, 7 runs (spin-polarised): from 20 s (6 atoms, 175 k-points) to 1.8 min (6 atoms, 1,134 k-points) on 4 vCPUs (Intel Xeon), summing to 5.0 min.", "Our DFT code, r²SCAN single point, 4 runs (spin-polarised): from 24 s (12 atoms, 240 k-points, light settings) to 2.0 min (12 atoms, 504 k-points) on 16 vCPUs (Intel Xeon), summing to 3.5 min.", "Our DFT code, r²SCAN relaxation, 3 runs (spin-polarised, 5 steps): from 26 s (6 atoms, 539 k-points) to 2.8 min (12 atoms, 504 k-points) on 16 vCPUs (Intel Xeon), summing to 3.9 min.", "Our DFT code, r²SCAN single point (6 atoms, 490 k-points, light settings): 8 s on 4 vCPUs (Intel Xeon).", "Our DFT code, r²SCAN single point, 2 runs (24 atoms, spin-polarised): 38 s (144 k-points, light settings) and 2.2 min (252 k-points) on 16 vCPUs (Intel Xeon).", "Our DFT code, r²SCAN relaxation (24 atoms, 120 k-points, spin-polarised, 5 steps): 84 s on 16 vCPUs (Intel Xeon).", "Our DFT code, r²SCAN single point with band energies (24 atoms, 252 k-points, bands at 181 k-points, spin-polarised): 2.8 min on 16 vCPUs (Intel Xeon).", "Our DFT code, r²SCAN single point with density of states (24 atoms, 50 k-points, 400-point k-mesh for the density of states, spin-polarised): 71 s on 16 vCPUs (Intel Xeon).", "Our DFT code, r²SCAN+SOC single point with density of states (24 atoms, 50 k-points, 400-point k-mesh for the density of states): 3.8 min on 16 vCPUs (Intel Xeon).", "Together these used 5.5 vCPU-hours."]}}